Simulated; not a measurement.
{"formula": "C4H14Br2N2NiO6", "space_group": "P2_1/c", "property": "refractive index and optical absorption", "method": {"name": "r²SCAN+U+rVV10 by independent particles, moved to HSE06's gap, without excitons, local fields, phonons or spin–orbit coupling", "program": "dft", "known_error": "We have no test on magnets, and in our tests on 54 other crystals with direct gaps over 1.2 eV, it missed the refractive index measured below the gap by 3% on average."}, "notes": ["In a magnet one shift for all transitions is crude, and those within an ion's own shell, which colour many such crystals, are missing. Local fields would lower the index and the absorption most for light polarised perpendicular to its layers. In our tests on four layered semiconductors, that index less the one within the layers was 0.2 to 0.6 too high, so a large birefringence may be half the real one, and a small one many times too small or of the wrong sign.", "The onsets share the error of HSE06's gap. In our tests on 44 magnetic insulators of 3d metals, HSE06 missed the measured gap, mostly an edge of absorption, by 0.7 eV on average, and was usually too wide.", "Coordinates of k are in the reciprocal axes of the conventional cell.", "The remaining notes are on the crystal's structure and ground state.", "In our tests on oxides of divalent Mn or Ni, the gap in r²SCAN with a U was mostly too narrow, by up to 1.8 eV.", "r²SCAN+U+rVV10 can choose the wrong magnetic order, or give one to a crystal that really has none."], "caution": "The crystal's structure or ground state is in some doubt; see the notes after the results.", "values": {"refractive_index_at_long_wavelengths": 1.67, "electronic_permittivity": 2.8, "refractive_index_at_589_nm": 1.69, "refractive_index_at_589_nm_by_polarisation": {"along b": 1.68, "at 32° from c": 1.69, "at 11° from a": 1.71}, "birefringence_at_long_wavelengths": 0.035, "birefringence_at_589_nm": 0.036, "abbe_number": 47, "onset_of_direct_absorption_at_1_per_μm_eV": 5.97, "onset_above_band_gap_eV": 0.06, "onset_of_direct_absorption_at_10_per_μm_eV": 6.46, "direct_absorption_at_589_nm_per_μm": 0, "efficiency_of_an_ideal_solar_cell_0.5_μm_thick_by_direct_absorption_percent": 0.0}, "structure": {"cell": {"a": 11.769, "b": 5.859, "c": 8.673, "beta": 111.3}, "sites": [["N", "4e", 0.3674, 0.2148, 0.9547], ["H", "4e", 0.0701, 0.6691, 0.1866], ["H", "4e", 0.1854, 0.7175, 0.1335], ["H", "4e", 0.2597, 0.1823, 0.7033], ["H", "4e", 0.2758, 0.0359, 0.2805], ["H", "4e", 0.3523, 0.0595, 1.0005], ["H", "4e", 0.3854, 0.1634, 0.5471], ["H", "4e", 0.4446, 0.205, 0.9247], ["Ni", "2a", 0, 0, 0], ["C", "4e", 0.1421, 0.2545, 0.8328], ["C", "4e", 0.262, 0.2127, 0.308], ["O", "4e", 0.0485, 0.1534, 0.2312], ["O", "4e", 0.0969, 0.7091, 0.0952], ["O", "4e", 0.1453, 0.1296, 0.9523], ["Br", "4e", 0.389, 0.7006, 0.158]], "relaxed_in": "r²SCAN+U+rVV10 (U = 2.4 eV on Ni)", "starting_structure": "a measured one from the Crystallography Open Database"}, "ground_state": {"method": "r²SCAN+U+rVV10", "program": "dft", "energy_above_hull_meV_per_atom": 84, "magnetic_order": "ferromagnetic", "kind_of_order_is_decided_in_this_method": false}, "notes_on_the_results": {"notes": ["Every transition is moved up by 1.04 eV, which makes the least direct gap 5.95 eV, as in HSE06. The band gap in HSE06 is 5.91 eV, and without a phonon or the flip of a spin nothing is absorbed between the two.", "The transition across r²SCAN+U+rVV10's least direct gap, at a point near k = (0.5, 0.34, −0.02), is weak: its Kane energy 2|p|²/m is 0.03 eV, as a mean over polarisations. That is summed over the 2 transitions within about 0.03 eV of the lowest. The first transition at that point whose mean Kane energy is 1 eV or more lies 0.91 eV higher.", "The polarisations' onsets lie close together: their spread, from where one reaches 1 per μm to where all do, is 0.04 eV.", "Up to 13 eV, the mean ε₂, smoothed by 0.1 eV, has peaks of 3.3 at 9.3 eV and 3.8 at 10.3 eV.", "The remaining notes are on the crystal's structure and ground state.", "The magnetic order is undecided, since the lowest states are too close to rank with confidence."]}, "run_times": {"this_property": ["HSE06 single point with band energies (58 atoms, 12 k-points, bands at 9 k-points, spin-polarised): 91 s on 16 vCPUs (Intel Xeon).", "r²SCAN+U+rVV10 single point with independent-particle optics (58 atoms, 80 k-points, 257 bands, k·p interpolation between the k-points, spin-polarised): 3.0 min on 16 vCPUs (Intel Xeon).", "r²SCAN+U+rVV10 single point with independent-particle optics (58 atoms, 80 k-points, 1 k-point for the optics, 103 empty bands, spin-polarised): 3.4 min on 16 vCPUs (Intel Xeon).", "Together these used 2.1 vCPU-hours."]}}